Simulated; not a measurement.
{"formula": "FeCo3Ir", "space_group": "C2/m", "property": "electric field gradients and quadrupole couplings", "method": {"name": "r²SCAN", "program": "dft", "known_error": "These runs use the DFT code's usual PAW data, as the ground state did."}, "notes": ["The gradients are for atoms at rest. Vzz is the tensor's principal value of largest size. A coupling is the size of eQVzz/h, for the isotope's tabulated quadrupole moment Q (Stone, IAEA, INDC(NDS)-0833, 2021). A site's number counts its element's sites in the structure's order.", "Spin–orbit coupling is left out, which can move the gradients at and beside Ir. In our tests it moved some heavy elements' by next to nothing, and Bi's in Bi₂Se₃ by over half.", "The gradients are those of the magnetic state, whose order, uneven filling of the orbitals or slight distortion can give a site a gradient or an asymmetry that the structure's symmetry forbids. Where it makes a site's atoms differ, the largest is given. An NQR line leaves out the hyperfine field of that order, which would split it.", "The remaining notes are on the crystal's structure and ground state.", "r²SCAN puts the magnetic metals Cr, Fe and Co too low in energy beside many of their compounds, so one that has been made can seem unstable, most of all where that element is among its competing phases.", "The magnetic orders were compared without spin–orbit coupling, which is strong on Ir, and can change which is lowest.", "r²SCAN can give a metal moments that are too large, or that the real one lacks, and can choose the wrong order."], "caution": "Some of these results are doubtful; see the notes after them.", "structure": {"cell": {"a": 8.066, "b": 3.641, "c": 8.159, "beta": 89.17}, "sites": [["Fe", "4i", 0.0454, 0, 0.349], ["Co", "4i", 0.1461, 0, 0.0464], ["Co", "4i", 0.3493, 0, 0.4497], ["Co", "4i", 0.4457, 0, 0.1423], ["Ir", "4i", 0.2545, 0, 0.752]], "relaxed_in": "r²SCAN", "starting_structure": "a calculated one from the Alexandria database"}, "values": {"sites": {"Fe": {"Vzz_1e21_V_per_m2": -2.18, "asymmetry": 0.49}, "Co1": {"Vzz_1e21_V_per_m2": -0.99, "asymmetry": 0.4, "isotope": "59Co", "quadrupole_coupling_size_MHz": 10.1, "highest_NQR_line_MHz": 2.12}, "Co2": {"Vzz_1e21_V_per_m2": 0.72, "asymmetry": 0.67, "isotope": "59Co", "quadrupole_coupling_size_MHz": 7.32, "highest_NQR_line_MHz": 1.49}, "Co3": {"Vzz_1e21_V_per_m2": 1.1, "asymmetry": 0.05, "isotope": "59Co", "quadrupole_coupling_size_MHz": 11.2, "highest_NQR_line_MHz": 2.39}, "Ir": {"Vzz_1e21_V_per_m2": 1.1, "asymmetry": 0.98, "isotope": "191Ir", "quadrupole_coupling_size_MHz": 21.8, "highest_NQR_line_MHz": 12.5}}}, "ground_state": {"method": "r²SCAN", "program": "dft", "energy_above_hull_meV_per_atom": 93, "magnetic_order": "ferromagnetic"}, "notes_on_the_results": {"notes": ["At Ir, a coarser mesh of k-points changes the gradient by 5%.", "By Löwdin's projections in the DFT code, Ir's d orbitals hold 8.17 electrons, and dxy + dx²−y² − (dxz + dyz)/2 − dz² is +0.04, with z along the axis of Vzz. These counts move charge from anions to cations, so they compare only between sites with like neighbours, and to about 0.03 electron. A positive imbalance makes Vzz more positive, but uneven p orbitals, which aren't counted, often outweigh it.", "The gradient at Ir is less sure than the known error says.", "At Fe, Co1, Co2 and Co3, a coarser mesh of k-points may change the gradient by up to a quarter, or by 0.04 × 10²¹ V/m² where it is small.", "Where the asymmetry is near 1, Vzz's sign and axis say little."]}, "run_times": {"this_property": ["r²SCAN single point with electric field gradients (10 atoms, 3,456 k-points, spin-polarised): 6.0 min on 16 vCPUs (Intel Xeon).", "r²SCAN single point with electric field gradients on a coarser k-mesh as a check (10 atoms, 1,536 k-points, spin-polarised): 2.4 min on 16 vCPUs (Intel Xeon).", "r²SCAN single point (10 atoms, 800 k-points, spin-polarised): 47 s on 16 vCPUs (AMD EPYC).", "Together these used 2.5 vCPU-hours."]}}